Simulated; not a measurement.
{"material": "I4/mmm TiGa₃(001) on Fm-3m VH₂(111)", "family": "joints between two conductors", "design": {"substrate": "VH2", "film": "TiGa3", "fit": 1}, "method": "One abrupt interface between two stoichiometric slabs in vacuum, at 0 K, with the film strained to the substrate. Indices are on the axes of each space group's standard setting. Each crystal was relaxed beforehand in r²SCAN+rVV10 in VASP. The learned potential PET-MAD ranked its faces and endings, and with D3 chose the arrangement, and but for magnetic metals and some other magnets set the film's thinning and inner displacements and each slab's far face, which DFT holds as they are. r²SCAN+rVV10 in our DFT code (PAW, 480 eV, dipole correction) relaxed up to 6 Å on each side of the interface, and the same atoms of each slab alone, for up to three pairs of endings. The values are those of the pair with the highest work of separation less the cost of its two cuts, which is the potential's less what the bare slabs gain in DFT.", "check_against_measurements": {"summary": "The works were compared with published values for 30 pairs. The 6 pairs of solid elements, whose values rest on estimated surface energies, were 0.27 J/m² off (root mean square), but the 24 of a metal on a carbide, nitride or boride, mostly measured as liquid drops and then raised by 28% (the median by which the solid metals' calculated surface energies exceed their liquids' measured surface tensions), were 1.3 J/m² too high on average, and their differences hardly beat predicting none (1.15 against 1.26 J/m²). The work functions of 41 faces, nearly all of elements, were 0.31 eV off, and 0.11 eV too low on average. Works between other compounds, and the distance, are unchecked. About a fifth of the library was added after this comparison: most of its magnets, ordered alloys and semimetals, every crystal of over 24 atoms, and those with Pr, Nd or a noble gas.", "properties": {"work of separation": {"bar": "missed, with an error in a change of 1.18 J/m², against a bar of 0.45 and 1.44 for predicting no change", "least_change_taken_as_resolved": "1.45 J/m²"}, "contact potential": {"bar": "missed, with an error in a change of 0.41 eV, against a bar of 0.30 and 0.82 for predicting no change", "least_change_taken_as_resolved": "0.45 eV"}}}, "warnings": ["VH₂ is taken to have no magnetic order, and so has no spin here, whether or not r²SCAN would give it a moment.", "Nothing tests how far the two crystals would react in time, or whether this interface could be grown. Other faces, endings or oxygen contents can give very different values."], "substrate": {"formula": "VH2", "space_group": "Fm-3m", "lattice_lengths_A": [4.182, 4.182, 4.182], "face": "(111)", "cells_in_the_ending": 1, "outer_planes_before_relaxing": "H, V at 0.6 Å, H at 1.2 Å, H at 2.4 Å", "on_the_relaxed_bare_face": "each element's outermost atom lies at a depth of 0.0 Å for H and 0.8 Å for V", "bare_work_function_eV": 4.55}, "film": {"formula": "TiGa3", "space_group": "I4/mmm", "lattice_lengths_A": [3.751, 3.751, 8.709], "face": "(001)", "cells_in_the_ending": 1, "outer_planes_before_relaxing": "TiGa, Ga₂ at 2.2 Å", "on_the_relaxed_bare_face": "each element's outermost atom lies at a depth of 0.0 Å for Ga and 0.4 Å for Ti", "note": "The lattice lengths are the unstrained crystal's, and the bare levels the strained film's.", "bare_work_function_eV": 4.4}, "fit": "5 cells of TiGa₃(001) on 9 of VH₂(111), with [110] along [1-21], in 68.1 Å² and 168 atoms; the film is strained by +0.3% and −3.5% in the plane and +1.1% along its normal", "values": {"work_of_separation_J_per_m2": 2.62, "shortest_distance_across_A": 1.88, "contact_potential_eV": -0.15}, "standard_errors": {}, "definitions": {"work_of_separation_J_per_m2": "The energy to part the interface into two relaxed slabs, with the film still strained.", "shortest_distance_across_A": "The shortest distance between an atom of the substrate and one of the film.", "contact_potential_eV": "The film's work function less the substrate's, on the bare faces that join."}, "search": ["the learned potential PET-MAD, with D3's dispersion, relaxed 32 placings of 2 pairs of endings, and has a work of separation of 2.93 J/m² for this one", "VH₂ ends, before relaxing and in one cell of its face, in H, V at 0.6 Å, H at 1.2 Å, H at 2.4 Å", "TiGa₃ ends, before relaxing and in one cell of its face, in TiGa, Ga₂ at 2.2 Å"], "other_endings": ["in the same DFT with TiGa₃ ending in Ga₂, TiGa at 2.2 Å, which ranks 0.63 J/m² behind: contact potential +0.00 eV and work of separation 2.00 J/m², with a bare work function of 4.55 eV for TiGa₃ and Ga–H nearest across (its joined cell's furthest atom, of Ga, moved 0.22 Å)"], "bonding": "shortest distance across 1.88 Å (Ti–H, the film's atom first); contacts within 1.17 times their covalent radii and 0.7 Å of both atoms' shortest: Ti–H 7.3 per nm² at 1.88–1.99 Å, Ga–V 4.4 per nm² at 2.64–2.71 Å", "structure": {"cell_A": [[0.0, 5.122, 0.0], [-13.306, -2.561, 0.0], [0.0, 0.0, 34.56]], "symbols": "H V H H V H H V H H V H H V H H V H H V H H V H H V H H V H H V H H V H H V H H V H H V H H V H H V H H V H H V H H V H H V H H V H H V H H V H H V H H V H H V H H V H H V H H V H H V H H V H H V H H V H H V H H V H Ga Ga Ti Ga Ga Ga Ti Ga Ga Ga Ti Ga Ga Ga Ti Ga Ga Ga Ti Ga Ga Ga Ti Ga Ga Ga Ti Ga Ga Ga Ti Ga Ga Ga Ti Ga Ga Ga Ti Ga Ga Ga Ti Ga Ga Ga Ti Ga Ga Ga Ti Ga Ga Ga Ti Ga Ga Ga Ti Ga", "substrate_atoms": 108, "positions_from_the_learned_potential_A": [[-11.83, 1.7, 6.66], [-11.83, -0.01, 7.43], [-10.35, 0.84, 7.96], [-11.83, -0.0, 9.17], [-10.35, 0.85, 9.78], [-11.83, 1.7, 10.37], [-10.35, 0.86, 11.58], [-11.84, 1.71, 12.18], [-11.83, 0.0, 12.77], [-11.87, 1.72, 13.97], [-11.84, 0.0, 14.59], [-10.36, 0.84, 14.98], [-8.87, 1.7, 6.66], [-8.87, -0.01, 7.43], [-7.39, 0.84, 7.96], [-8.87, -0.0, 9.17], [-7.39, 0.85, 9.78], [-8.87, 1.7, 10.37], [-7.38, 0.85, 11.58], [-8.86, 1.7, 12.18], [-8.87, -0.0, 12.78], [-8.83, 1.69, 13.97], [-8.9, -0.04, 14.61], [-7.46, 0.89, 15.23], [-10.35, -0.86, 6.66], [-10.35, 2.55, 7.43], [-8.87, 3.41, 7.96], [-10.35, 2.56, 9.17], [-8.87, 3.41, 9.78], [-10.35, -0.86, 10.37], [-8.87, 3.41, 11.58], [-10.35, -0.85, 12.18], [-10.35, 2.56, 12.72], [-10.37, -0.87, 13.95], [-10.33, 2.54, 14.54], [-8.94, 3.4, 15.19], [-5.91, 1.7, 6.66], [-5.91, -0.01, 7.43], [-4.44, 0.84, 7.96], [-5.92, -0.0, 9.17], [-4.44, 0.85, 9.78], [-5.92, 1.7, 10.37], [-4.44, 0.85, 11.58], [-5.91, 1.71, 12.19], [-5.92, -0.01, 12.78], [-5.91, 1.73, 13.99], [-5.93, 0.03, 14.62], [-4.37, 0.84, 15.19], [-7.39, -0.86, 6.66], [-7.39, 2.55, 7.43], [-5.92, 3.41, 7.96], [-7.39, 2.56, 9.17], [-5.92, 3.41, 9.78], [-7.39, -0.86, 10.37], [-5.92, 3.41, 11.58], [-7.4, -0.85, 12.19], [-7.39, 2.56, 12.78], [-7.39, -0.84, 13.99], [-7.38, 2.59, 14.62], [-5.85, 3.45, 15.23], [-2.96, 1.7, 6.66], [-2.96, -0.01, 7.43], [-1.48, 0.84, 7.96], [-2.96, -0.0, 9.17], [-1.48, 0.85, 9.78], [-2.96, 1.7, 10.37], [-1.48, 0.85, 11.58], [-2.95, 1.71, 12.18], [-2.96, -0.0, 12.72], [-2.94, 1.69, 13.95], [-2.98, -0.02, 14.54], [-1.59, 0.89, 15.27], [-4.44, 4.26, 6.66], [-4.43, 2.55, 7.43], [-2.96, 3.41, 7.96], [-4.44, 2.56, 9.17], [-2.96, 3.41, 9.78], [-4.44, 4.27, 10.37], [-2.96, 3.42, 11.58], [-4.45, 4.26, 12.18], [-4.44, 2.56, 12.78], [-4.48, 4.25, 13.97], [-4.41, 2.53, 14.61], [-2.95, 3.4, 14.98], [-13.31, -0.86, 6.66], [-13.31, 2.55, 7.43], [-11.83, -1.72, 7.96], [-0.0, 5.12, 9.17], [-11.83, -1.71, 9.78], [-0.0, 1.7, 10.37], [-11.83, -1.71, 11.58], [-0.0, 1.71, 12.18], [-0.0, 0.0, 12.78], [-13.31, -0.83, 13.97], [-0.0, 0.05, 14.62], [-11.72, -1.67, 15.27], [-1.48, 4.26, 6.66], [-1.48, 2.55, 7.43], [-0.0, 3.41, 7.96], [-1.48, 2.56, 9.17], [-0.0, 3.41, 9.78], [-1.48, 4.27, 10.37], [-0.0, 3.41, 11.58], [-1.47, 4.27, 12.18], [-1.48, 2.56, 12.77], [-1.44, 4.28, 13.97], [-1.47, 2.56, 14.59], [-0.0, 3.46, 15.21], [-11.98, -0.08, 27.9], [-1.33, 2.48, 27.89], [-0.0, 3.76, 25.62], [-13.31, -1.36, 25.76], [-1.33, 2.48, 23.5], [-11.97, -0.08, 23.5], [-13.31, -1.38, 21.32], [-13.31, 1.19, 21.34], [-11.97, -0.11, 19.16], [-1.33, 2.45, 19.16], [-0.0, 3.72, 17.06], [-13.31, -1.38, 17.0], [-3.99, 2.48, 27.9], [-6.65, 2.48, 27.89], [-5.32, 3.76, 25.62], [-5.32, 1.2, 25.76], [-6.65, 2.48, 23.5], [-3.99, 2.48, 23.5], [-5.32, 1.2, 21.32], [-5.32, 3.76, 21.34], [-3.97, 2.53, 19.15], [-6.64, 2.44, 19.15], [-5.31, 3.8, 17.01], [-5.35, 1.25, 16.93], [-1.33, -0.08, 27.9], [-3.99, -0.08, 27.89], [-2.66, 1.2, 25.62], [-2.66, 3.76, 25.76], [-3.99, -0.08, 23.5], [-1.33, -0.08, 23.5], [-2.66, 3.77, 21.32], [-2.66, 1.21, 21.33], [-1.34, -0.11, 19.15], [-3.99, -0.03, 19.14], [-2.64, 1.18, 16.97], [-2.67, 3.73, 16.83], [-9.32, 2.48, 27.9], [-11.97, 2.48, 27.89], [-10.65, -1.36, 25.62], [-10.64, 1.2, 25.76], [-11.97, 2.48, 23.5], [-9.31, 2.48, 23.5], [-10.64, 1.21, 21.32], [-10.64, -1.35, 21.33], [-9.31, 2.53, 19.14], [-11.96, 2.45, 19.14], [-10.66, -1.38, 16.97], [-10.64, 1.17, 16.82], [-6.65, -0.08, 27.9], [-9.31, -0.08, 27.89], [-7.98, 1.2, 25.62], [-7.98, -1.36, 25.76], [-9.31, -0.08, 23.5], [-6.65, -0.08, 23.5], [-7.98, -1.36, 21.32], [-7.98, 1.2, 21.34], [-6.66, -0.12, 19.16], [-9.32, -0.03, 19.15], [-8.0, 1.23, 17.01], [-7.95, -1.32, 16.94]], "relaxed_positions_A": [[-11.83, 1.7, 6.66], [-11.83, -0.01, 7.43], [-10.35, 0.84, 7.96], [-11.83, -0.0, 9.17], [-10.35, 0.85, 9.78], [-11.83, 1.7, 10.37], [-10.36, 0.85, 11.58], [-11.84, 1.69, 12.18], [-11.84, -0.01, 12.79], [-11.85, 1.73, 14.0], [-11.85, -0.01, 14.61], [-10.37, 0.86, 14.97], [-8.87, 1.7, 6.66], [-8.87, -0.01, 7.43], [-7.39, 0.84, 7.96], [-8.87, -0.0, 9.17], [-7.39, 0.85, 9.78], [-8.87, 1.7, 10.37], [-7.39, 0.83, 11.58], [-8.87, 1.7, 12.17], [-8.87, -0.01, 12.78], [-8.83, 1.7, 13.97], [-8.9, -0.01, 14.6], [-7.46, 0.89, 15.25], [-10.35, -0.86, 6.66], [-10.35, 2.55, 7.43], [-8.87, 3.41, 7.96], [-10.35, 2.56, 9.17], [-8.87, 3.41, 9.78], [-10.35, -0.86, 10.37], [-8.88, 3.41, 11.58], [-10.36, -0.86, 12.18], [-10.36, 2.55, 12.74], [-10.37, -0.86, 13.97], [-10.3, 2.56, 14.55], [-8.88, 3.4, 15.16], [-5.91, 1.7, 6.66], [-5.91, -0.01, 7.43], [-4.44, 0.84, 7.96], [-5.92, -0.0, 9.17], [-4.44, 0.85, 9.78], [-5.92, 1.7, 10.37], [-4.43, 0.85, 11.58], [-5.91, 1.68, 12.17], [-5.92, -0.02, 12.77], [-5.9, 1.7, 13.99], [-5.96, 0.0, 14.59], [-4.43, 0.84, 15.15], [-7.39, -0.86, 6.66], [-7.39, 2.55, 7.43], [-5.92, 3.41, 7.96], [-7.39, 2.56, 9.17], [-5.92, 3.41, 9.78], [-7.39, -0.86, 10.37], [-5.92, 3.4, 11.58], [-7.4, -0.88, 12.17], [-7.39, 2.54, 12.77], [-7.41, -0.86, 13.99], [-7.35, 2.56, 14.59], [-5.85, 3.45, 15.25], [-2.96, 1.7, 6.66], [-2.96, -0.01, 7.43], [-1.48, 0.84, 7.96], [-2.96, -0.0, 9.17], [-1.48, 0.85, 9.78], [-2.96, 1.7, 10.37], [-1.48, 0.84, 11.59], [-2.95, 1.7, 12.18], [-2.95, -0.01, 12.74], [-2.94, 1.7, 13.97], [-3.02, 0.0, 14.54], [-1.63, 0.88, 15.32], [-4.44, 4.26, 6.66], [-4.43, 2.55, 7.43], [-2.96, 3.41, 7.96], [-4.44, 2.56, 9.17], [-2.96, 3.41, 9.78], [-4.44, 4.27, 10.37], [-2.95, 3.41, 11.58], [-4.44, 4.26, 12.17], [-4.44, 2.55, 12.78], [-4.49, 4.26, 13.96], [-4.41, 2.55, 14.6], [-2.94, 3.42, 14.97], [-13.31, -0.86, 6.66], [-13.31, 2.55, 7.43], [-11.83, -1.72, 7.96], [-0.0, 5.12, 9.17], [-11.83, -1.71, 9.78], [-0.0, 1.7, 10.37], [-11.83, -1.72, 11.59], [-0.0, 1.68, 12.2], [-0.0, -0.02, 12.82], [-13.31, -0.87, 14.03], [-0.0, 0.02, 14.68], [-11.68, -1.68, 15.32], [-1.48, 4.26, 6.66], [-1.48, 2.55, 7.43], [-0.0, 3.41, 7.96], [-1.48, 2.56, 9.17], [-0.0, 3.41, 9.78], [-1.48, 4.27, 10.37], [-0.0, 3.39, 11.59], [-1.47, 4.25, 12.18], [-1.47, 2.55, 12.79], [-1.46, 4.29, 14.0], [-1.46, 2.55, 14.61], [-0.0, 3.44, 15.28], [-11.98, -0.06, 28.02], [-1.33, 2.5, 28.01], [-0.0, 3.77, 25.74], [-13.31, -1.35, 25.88], [-1.33, 2.5, 23.62], [-11.97, -0.06, 23.62], [-13.31, -1.35, 21.42], [-13.31, 1.21, 21.41], [-11.98, -0.08, 19.25], [-1.33, 2.48, 19.25], [-0.0, 3.75, 17.13], [-13.31, -1.34, 17.02], [-4.0, 2.5, 28.02], [-6.65, 2.5, 28.01], [-5.33, 3.77, 25.74], [-5.32, 1.21, 25.88], [-6.65, 2.5, 23.62], [-3.99, 2.5, 23.62], [-5.32, 1.22, 21.41], [-5.32, 3.78, 21.4], [-3.97, 2.54, 19.21], [-6.64, 2.45, 19.2], [-5.31, 3.78, 17.05], [-5.33, 1.24, 16.91], [-1.33, -0.06, 28.02], [-3.99, -0.06, 28.01], [-2.66, 1.21, 25.74], [-2.66, 3.77, 25.88], [-3.99, -0.06, 23.62], [-1.33, -0.06, 23.62], [-2.67, 3.78, 21.42], [-2.66, 1.22, 21.4], [-1.34, -0.1, 19.21], [-4.0, -0.02, 19.18], [-2.6, 1.22, 17.03], [-2.66, 3.76, 16.84], [-9.32, 2.5, 28.02], [-11.98, 2.5, 28.01], [-10.65, -1.35, 25.74], [-10.65, 1.21, 25.88], [-11.98, 2.5, 23.62], [-9.31, 2.5, 23.62], [-10.64, 1.22, 21.42], [-10.64, -1.34, 21.4], [-9.31, 2.54, 19.18], [-11.96, 2.46, 19.21], [-10.71, -1.34, 17.03], [-10.65, 1.2, 16.84], [-6.66, -0.06, 28.02], [-9.31, -0.06, 28.01], [-7.99, 1.21, 25.74], [-7.99, -1.35, 25.88], [-9.31, -0.06, 23.62], [-6.65, -0.06, 23.62], [-7.98, -1.34, 21.41], [-7.98, 1.22, 21.4], [-6.67, -0.11, 19.21], [-9.33, -0.02, 19.21], [-8.0, 1.22, 17.05], [-7.98, -1.32, 16.91]], "largest_force_eV_per_A": 0.046}, "run_times": ["structure search with the learned potential PET-MAD and D3 (168 atoms): 236 s on 16 vCPUs (AMD EPYC).", "r²SCAN+rVV10 relaxation of a slab in our DFT code, 5 runs (60 to 168 atoms): 105 to 708 s each on 16 vCPUs (Intel Xeon).", "r²SCAN+rVV10 single point of a slab in our DFT code, 5 runs (60 to 168 atoms): 60 to 392 s each on 16 vCPUs (AMD EPYC, Intel Xeon)."]}